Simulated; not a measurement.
{"material": "amorphous P₀.₉B₀.₁O₂.₄ on 4H-SiC", "family": "amorphous insulators on GaN and silicon carbide", "design": {"channel": "4H-SiC", "host": "P", "guest": "B", "share": 0.1, "nitrogen": 0}, "what": "one cell of amorphous P₀.₉B₀.₁O₂.₄", "formula": "B3O77P29", "method": "Quenched from the melt with the learned potential PET-MAD, which also gave the vibrations, and relaxed with its cell in r²SCAN (our DFT code). The gap with vibrations is from one snapshot, so its difference from the gap at rest is noisy. A gap is at Γ. It passes over one filled level for every 20 anions, and up to as many empty ones that are spread over fewer than ten atoms. The optical permittivity is from r²SCAN in VASP.", "check_against_measurements": {"summary": "Barriers for holes were compared with 18 photoemission values from three groups, mostly of simple oxides on GaN. A change of insulator within one group's values was 0.63 eV off, against 1.03 eV for predicting no change, but among the metal oxides alone it was hardly better than predicting no change. Barriers for electrons failed the same check (1.6 eV off, no better than no change), and oxynitrides, the interface's own dipole and the other properties are unchecked.", "properties": {"barrier for holes": {"bar": "missed, with an error in a change of 0.63 eV, where 0.5 was allowed and predicting no change gives 1.03", "least_change_taken_as_resolved": "0.65 eV"}}, "failed": {"barrier for electrons": "an error in a change of 1.63 eV, against a bar of 0.50 and 1.60 for predicting no change"}}, "known_limit": "Against 12 measured cases on GaN and SiC, ten of this method's conduction edges were within about 0.8 eV, as often high as low. MgO's was about 3 eV too low, and that of an oxide of Al and Ti 1.5 eV too high. So a change in the barrier for electrons between insulators was no better than predicting none.", "caveats": ["By our own rule, a cell is partly crystallised if its cations' strongest Bragg peak is over half a perfect crystal's. Glassy ones have 0.15 to 0.4 of it, and some lie between.", "The hybrid's gaps of these glasses can miss those of real films by about 2 eV either way. Silica's is 9.9 eV against a measured 8.9 (Afanas'ev and Stesmans, 2000), and MgO's barriers on GaN are 2.3 eV for holes and 0.1 for electrons, against a measured 1.2 and 2.8 (Supardan and colleagues, 2019)."], "quench_ps": 13.8, "partly_crystallised": false, "density_g_cm3": 1.83, "optical_permittivity_zz": 1.915, "gap_ev": {"r2scan": 5.671, "hse06": 6.809, "dielectric_dependent_pbe0": 10.534, "dielectric_dependent_pbe0_with_vibrations": 10.229}, "cations": {"B": {"anions_around": 3.667, "median_bond_angstrom": 1.44}, "P": {"anions_around": 4.034, "median_bond_angstrom": 1.588}}, "largest_force_left_ev_angstrom": 0.822, "structure_from_learned_potential": {"lattice_angstrom": [[13.42, 0.0, 0.0], [0.0, 13.42, 0.0], [0.0, 0.0, 13.42]], "sites_fractional": [["O", 0.5529, 0.3165, 0.1798], ["O", 0.0835, 0.7672, 0.8064], ["O", 0.9952, 0.6976, 0.54], ["P", 0.8442, 0.4823, 0.0907], ["P", 0.7886, 0.7386, 0.333], ["O", 0.1934, 0.483, 0.3618], ["O", 0.6844, 0.7149, 0.3802], ["P", 0.4653, 0.7371, 0.1479], ["P", 0.313, 0.0103, 0.7774], ["O", 0.1472, 0.6871, 0.0941], ["P", 0.6538, 0.7134, 0.4998], ["O", 0.3596, 0.4917, 0.2485], ["O", 0.183, 0.4949, 0.5594], ["P", 0.9429, 0.433, 0.3938], ["P", 0.0436, 0.4689, 0.0238], ["P", 0.3668, 0.666, 0.9545], ["O", 0.6542, 0.4545, 0.8546], ["O", 0.4262, 0.8746, 0.4226], ["P", 0.8877, 0.9156, 0.4018], ["O", 0.406, 0.0648, 0.7298], ["O", 0.4357, 0.5895, 0.923], ["O", 0.4874, 0.5405, 0.373], ["O", 0.8425, 0.4653, 0.4174], ["P", 0.9853, 0.8022, 0.5614], ["O", 0.5455, 0.1175, 0.614], ["O", 0.9359, 0.522, 0.0256], ["B", 0.5036, 0.6169, 0.4455], ["O", 0.9782, 0.8664, 0.3417], ["O", 0.3637, 0.1878, 0.5953], ["O", 0.157, 0.8999, 0.3668], ["O", 0.0824, 0.8695, 0.5353], ["O", 0.0263, 0.493, 0.4546], ["O", 0.9868, 0.3579, 0.3295], ["O", 0.5921, 0.6122, 0.4957], ["P", 0.6642, 0.4818, 0.9574], ["O", 0.3975, 0.0154, 0.551], ["O", 0.9012, 0.8663, 0.5085], ["O", 0.7388, 0.7196, 0.5656], ["O", 0.1363, 0.3456, 0.4975], ["P", 0.1416, 0.4579, 0.4529], ["O", 0.8746, 0.6782, 0.356], ["O", 0.0922, 0.803, 0.2216], ["O", 0.5831, 0.4315, 0.0287], ["O", 0.3871, 0.704, 0.0682], ["P", 0.6931, 0.6988, 0.9475], ["O", 0.4091, 0.8222, 0.58], ["O", 0.4891, 0.0739, 0.9985], ["O", 0.7608, 0.7383, 0.0362], ["O", 0.6198, 0.7703, 0.9159], ["P", 0.1798, 0.5851, 0.0425], ["O", 0.4945, 0.7773, 0.7552], ["O", 0.8784, 0.0222, 0.3997], ["B", 0.851, 0.7069, 0.8253], ["O", 0.242, 0.8435, 0.1229], ["O", 0.2538, 0.7027, 0.2515], ["P", 0.3721, 0.9103, 0.5171], ["O", 0.3734, 0.9252, 0.0372], ["O", 0.5369, 0.5074, 0.1928], ["O", 0.2779, 0.5341, 0.0898], ["O", 0.4134, 0.4155, 0.089], ["O", 0.2462, 0.3569, 0.1661], ["O", 0.7584, 0.7403, 0.2175], ["P", 0.0731, 0.9031, 0.2834], ["O", 0.3558, 0.3276, 0.4646], ["O", 0.3327, 0.0313, 0.8934], ["O", 0.0953, 0.3748, 0.6892], ["O", 0.1105, 0.5455, 0.9532], ["O", 0.4178, 0.8347, 0.1919], ["P", 0.375, 0.3128, 0.5714], ["P", 0.4264, 0.997, 0.9583], ["P", 0.1755, 0.8407, 0.4685], ["P", 0.4292, 0.8319, 0.8196], ["O", 0.2555, 0.9167, 0.5136], ["O", 0.9625, 0.8321, 0.6732], ["P", 0.1676, 0.383, 0.6099], ["O", 0.2047, 0.7376, 0.4619], ["O", 0.3635, 0.7683, 0.8966], ["P", 0.823, 0.6988, 0.1277], ["O", 0.3417, 0.8942, 0.7679], ["P", 0.3134, 0.4381, 0.1499], ["O", 0.4403, 0.6926, 0.4505], ["O", 0.7715, 0.6613, 0.8676], ["O", 0.1036, 0.5149, 0.115], ["P", 0.5258, 0.4044, 0.1251], ["O", 0.7667, 0.4504, 0.0073], ["O", 0.272, 0.3401, 0.6344], ["P", 0.4391, 0.1061, 0.6214], ["O", 0.6511, 0.5954, 0.9879], ["O", 0.0691, 0.9936, 0.2262], ["O", 0.797, 0.583, 0.1326], ["O", 0.9275, 0.7246, 0.1247], ["O", 0.5694, 0.742, 0.1218], ["O", 0.0427, 0.3645, 0.9999], ["O", 0.4463, 0.6613, 0.2395], ["P", 0.9814, 0.7679, 0.7719], ["O", 0.215, 0.0333, 0.7406], ["O", 0.8896, 0.8022, 0.8436], ["O", 0.5742, 0.7971, 0.5053], ["P", 0.457, 0.5498, 0.2652], ["P", 0.1898, 0.7536, 0.1814], ["B", 0.4689, 0.7871, 0.4893], ["O", 0.8657, 0.4084, 0.1651], ["O", 0.4784, 0.9155, 0.8896], ["O", 0.797, 0.8557, 0.3561], ["O", 0.9193, 0.6646, 0.7601], ["O", 0.321, 0.9965, 0.2102], ["O", 0.4597, 0.3506, 0.6285], ["O", 0.2526, 0.6435, 0.9597], ["P", 0.3366, 0.9111, 0.1476]]}, "structure_after_r2scan": {"lattice_angstrom": [[13.405, -0.343, 0.185], [-0.343, 10.932, 0.234], [0.185, 0.234, 13.41]], "sites_fractional": [["O", 0.5711, 0.2298, 0.2099], ["O", 0.1057, 0.8207, 0.7717], ["O", 0.9955, 0.725, 0.5226], ["P", 0.8258, 0.4032, 0.099], ["P", 0.7774, 0.7278, 0.3411], ["O", 0.1254, 0.5354, 0.3665], ["O", 0.6732, 0.7014, 0.3891], ["P", 0.4798, 0.7326, 0.139], ["P", 0.344, 0.0483, 0.7623], ["O", 0.1491, 0.6291, 0.131], ["P", 0.6419, 0.7191, 0.5116], ["O", 0.3681, 0.4648, 0.2644], ["O", 0.1049, 0.5278, 0.5648], ["P", 0.8771, 0.4899, 0.3666], ["P", 0.0369, 0.3723, 0.0535], ["P", 0.3663, 0.6201, 0.9696], ["O", 0.6331, 0.3781, 0.8664], ["O", 0.4294, 0.9049, 0.4081], ["P", 0.8945, 0.9582, 0.3768], ["O", 0.4459, 0.0847, 0.7015], ["O", 0.424, 0.5254, 0.9287], ["O", 0.5004, 0.516, 0.3893], ["O", 0.7774, 0.4412, 0.399], ["P", 0.9898, 0.8513, 0.5479], ["O", 0.5759, 0.2097, 0.5911], ["O", 0.936, 0.444, 0.0592], ["B", 0.4788, 0.5799, 0.4931], ["O", 0.9807, 0.8862, 0.3254], ["O", 0.3945, 0.2747, 0.6198], ["O", 0.1538, 0.9656, 0.3509], ["O", 0.0916, 0.935, 0.5263], ["O", 0.9549, 0.4783, 0.4581], ["O", 0.931, 0.4854, 0.2697], ["O", 0.5777, 0.5999, 0.534], ["P", 0.6592, 0.423, 0.962], ["O", 0.4263, 0.0969, 0.5154], ["O", 0.9101, 0.9292, 0.4923], ["O", 0.7339, 0.7443, 0.5635], ["O", 0.1027, 0.3451, 0.4935], ["P", 0.0726, 0.4829, 0.4548], ["O", 0.8632, 0.6575, 0.3756], ["O", 0.1112, 0.7848, 0.2474], ["O", 0.5862, 0.3758, 0.0527], ["O", 0.3992, 0.6564, 0.0807], ["P", 0.7184, 0.6905, 0.9439], ["O", 0.4031, 0.8699, 0.5755], ["O", 0.5054, 0.1262, 0.001], ["O", 0.7709, 0.7314, 0.0438], ["O", 0.6655, 0.7858, 0.8956], ["P", 0.1802, 0.5133, 0.0714], ["O", 0.4991, 0.7679, 0.7638], ["O", 0.8852, 0.085, 0.3491], ["B", 0.8819, 0.707, 0.8289], ["O", 0.2472, 0.8291, 0.1174], ["O", 0.28, 0.6839, 0.2625], ["P", 0.3817, 0.9663, 0.4958], ["O", 0.3535, 0.9706, 0.0216], ["O", 0.5473, 0.4631, 0.213], ["O", 0.2791, 0.452, 0.1074], ["O", 0.42, 0.3291, 0.1311], ["O", 0.257, 0.2681, 0.2363], ["O", 0.7556, 0.7111, 0.2272], ["P", 0.0823, 0.922, 0.2649], ["O", 0.3396, 0.3271, 0.4429], ["O", 0.3698, 0.1002, 0.8695], ["O", 0.0932, 0.336, 0.6922], ["O", 0.1088, 0.4716, 0.9829], ["O", 0.43, 0.8547, 0.163], ["P", 0.3534, 0.3755, 0.5411], ["P", 0.4378, 0.0426, 0.9523], ["P", 0.1814, 0.9005, 0.4541], ["P", 0.4359, 0.8303, 0.8306], ["O", 0.2682, 0.996, 0.4856], ["O", 0.9622, 0.878, 0.6594], ["P", 0.1362, 0.3929, 0.6011], ["O", 0.207, 0.7745, 0.4535], ["O", 0.3703, 0.7502, 0.9128], ["P", 0.8243, 0.6715, 0.1351], ["O", 0.3489, 0.9048, 0.7826], ["P", 0.3226, 0.3639, 0.1917], ["O", 0.4286, 0.686, 0.4719], ["O", 0.8085, 0.6401, 0.8804], ["O", 0.1038, 0.4143, 0.1428], ["P", 0.5364, 0.3336, 0.1552], ["O", 0.7682, 0.3934, 0.9954], ["O", 0.2548, 0.4052, 0.6012], ["P", 0.4717, 0.1739, 0.6054], ["O", 0.6568, 0.5672, 0.9766], ["O", 0.0811, 0.0037, 0.1785], ["O", 0.7872, 0.532, 0.1328], ["O", 0.9292, 0.7081, 0.1392], ["O", 0.5789, 0.7495, 0.0946], ["O", 0.0247, 0.2472, 0.0244], ["O", 0.4768, 0.6622, 0.246], ["P", 0.9999, 0.8034, 0.756], ["O", 0.2533, 0.0861, 0.7187], ["O", 0.9162, 0.8292, 0.8403], ["O", 0.569, 0.8242, 0.5021], ["P", 0.4729, 0.5253, 0.2841], ["P", 0.2031, 0.7259, 0.1987], ["B", 0.4635, 0.8031, 0.4877], ["O", 0.8064, 0.2987, 0.1672], ["O", 0.4878, 0.9333, 0.8978], ["O", 0.8006, 0.8695, 0.3507], ["O", 0.9464, 0.6667, 0.7556], ["O", 0.317, 0.0219, 0.2063], ["O", 0.4236, 0.488, 0.5557], ["O", 0.2507, 0.6, 0.9863], ["P", 0.3349, 0.9297, 0.1354]]}, "run_times": ["r²SCAN and HSE06 on the channel's crystal in our DFT code (8 atoms): 8 s on 16 vCPUs (Intel Xeon).", "melt, quench and vibrations of the glass with PET-MAD, 6 runs (109 atoms): 2,769 to 3,545 s each on 4 vCPUs (AMD EPYC).", "r²SCAN relaxation of the glass in our DFT code, 5 runs (109 atoms): 585 to 1,845 s each on 16 vCPUs (AMD EPYC, Intel Xeon).", "levels of the glass in our DFT code, once with HSE06 and twice with dielectric-dependent PBE0, 5 runs (109 atoms): 256 to 562 s each on 16 vCPUs (AMD EPYC, Intel Xeon).", "r²SCAN relaxation of the glass in our DFT code, with no result: 3,229 s on 16 vCPUs (Intel Xeon).", "melt and quench of the insulator on the channel with PET-MAD, 10 runs (282 atoms): 1,109 to 1,612 s each on 16 vCPUs (AMD EPYC, Intel Xeon).", "r²SCAN relaxation of the stack in our DFT code, 10 runs (378 atoms): 290 to 969 s each on 16 vCPUs (AMD EPYC, Intel Xeon)."]}